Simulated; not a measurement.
{"formula": "VO(SeO3)·H2O", "space_group": "P-1", "property": "electronic permittivity and Born charges", "method": {"name": "HSE06 perturbation theory, with the ions held, on the structure from r²SCAN+U+rVV10 (U = 1 eV on V), in its magnetic order", "program": "dft", "known_error": "In our tests of HSE06 on 15 magnetic insulators, beside four in which it gave no value or didn't finish, the electronic permittivity was typically 6% from the measured one, and no crystal's mean error was much over 10%, except in two compounds of Eu, whose values were 20 and 51% too high, but no tested crystal was molecular or hydrogen-bonded or was made of layers or chains."}, "notes": ["The indices and the reflectance, at normal incidence, hold well below the gap and above the vibrations, and the polarisability is by Clausius and Mossotti's relation. A single permittivity is a mean over directions, and the single index and the reflectance follow from the mean electronic permittivity. The principal indices are listed lowest first, and the birefringence is their spread.", "Tensors have x along a and y in the plane of a and b, and a Born tensor is that of the atom at its site's listed position, with a row for each direction of the field. An element's sites are numbered in the structure's order.", "The structure's stability wasn't tested in HSE06.", "The remaining notes are on the crystal's structure and ground state.", "r²SCAN+U+rVV10 can choose the wrong magnetic order, or give one to a crystal that really has none.", "A U can give moments to a compound with one d electron that really has none, as it does the metal SrVO₃, and VO₂, whose ions really pair."], "caution": "The crystal's structure or ground state is in some doubt; see the notes after the results.", "structure": {"cell": {"a": 5.815, "b": 6.062, "c": 6.291, "alpha": 93.61, "beta": 101.22, "gamma": 116.16}, "sites": [["V", "2i", 0.2272, 0.2091, 0.1891], ["H", "2i", 0.3122, 0.7974, 0.0496], ["H", "2i", 0.4777, 0.8893, 0.2938], ["Se", "2i", 0.1524, 0.3082, 0.6596], ["O", "2i", 0.1105, 0.4016, 0.2102], ["O", "2i", 0.1271, 0.1111, 0.8584], ["O", "2i", 0.3071, 0.192, 0.5129], ["O", "2i", 0.3611, 0.9201, 0.1787], ["O", "2i", 0.3977, 0.5776, 0.8066]], "relaxed_in": "r²SCAN+U+rVV10 (U = 1 eV on V)", "starting_structure": "a calculated one from the Materials Project"}, "values": {"electronic_permittivity": 3.38, "refractive_index": 1.84, "principal_refractive_indices": [1.729, 1.884, 1.899], "birefringence": 0.17, "reflectance_below_the_gap": 0.087, "electronic_polarisability_Å3_per_formula_unit": 10.2, "electronic_permittivity_tensor": [[3.1, 0.15, -0.18], [0.15, 3.53, 0.03], [-0.18, 0.03, 3.52]], "born_charges_e": [{"site": "V", "mean": 3.77, "tensor": [[3.52, 0.07, -0.36], [0.64, 3.78, 0.03], [0.06, 0.29, 4.0]]}, {"site": "H1", "mean": 0.56, "tensor": [[0.51, -0.02, -0.09], [-0.03, 0.52, 0.12], [-0.05, 0.08, 0.65]]}, {"site": "H2", "mean": 0.63, "tensor": [[0.82, -0.17, 0.48], [-0.17, 0.47, -0.26], [0.27, -0.13, 0.6]]}, {"site": "Se", "mean": 3.11, "tensor": [[2.24, 0.69, -0.45], [0.16, 3.69, 0.06], [-0.82, -0.02, 3.41]]}, {"site": "O1", "mean": -1.34, "tensor": [[-1.71, 0.72, 0.14], [0.6, -1.33, -0.05], [0.19, -0.12, -0.99]]}, {"site": "O2", "mean": -2.01, "tensor": [[-0.86, -0.8, 0.43], [-0.42, -2.33, 0.81], [-0.14, 0.61, -2.83]]}, {"site": "O3", "mean": -1.74, "tensor": [[-1.43, 0.1, 0.22], [0.25, -1.14, 0.11], [0.85, -0.15, -2.65]]}, {"site": "O4", "mean": -1.24, "tensor": [[-1.4, 0.34, -0.11], [0.32, -1.25, 0.08], [-0.07, -0.02, -1.06]]}, {"site": "O5", "mean": -1.74, "tensor": [[-1.69, -0.94, -0.26], [-1.34, -2.4, -0.9], [-0.3, -0.53, -1.13]]}]}, "ground_state": {"method": "r²SCAN+U+rVV10", "program": "dft", "energy_above_hull_meV_per_atom": 8, "magnetic_order": "antiferromagnetic", "kind_of_order_is_decided_in_this_method": false}, "notes_on_the_results": {"notes": ["Light that passes straight through the layers has indices of 1.866 and 1.899, which differ by 0.033.", "The remaining notes are on the crystal's structure and ground state.", "The magnetic order is undecided, since the lowest states are too close to rank with confidence.", "The gap depends on the order: in r²SCAN+U+rVV10 and on the same k-points, another state, with a net moment of 1.0 μB per formula unit, has a gap that is 0.19 eV narrower."]}, "run_times": {"this_property": ["HSE06 single point (36 atoms, 12 k-points, spin-polarised): 3.1 min on 16 vCPUs (AMD EPYC).", "HSE06 DFPT permittivity and Born charges with their ground state (36 atoms, 12 k-points, further k-points of its own for the field's response, spin-polarised): 14 min on 32 vCPUs (Intel Xeon).", "Together these used 8.5 vCPU-hours."]}}